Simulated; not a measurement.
{"material": "amorphous SiO₂/largely crystalline HfO₂ with an oxide layer of 75% Li and 25% Al", "family": "dipole layers between amorphous silica and largely crystalline hafnia", "design": {"dopant": "Al", "codopant": "Li", "share": 75}, "added_cations_1e14_per_cm2": {"Al": 1.81, "Li": 5.44}, "method": "Learned potentials made this structure. NEP89 quenched the two films, and PET-MAD relaxed them, and then, with every mass set to 25 u, melted the middle of the stack at 5000 K, held it at 3200 K for 4.5 ps, cooled it to 1400 K in 9 ps and then to 100 K, and relaxed it. r²SCAN at 500 eV (PAW, Γ point, dipole correction) then relaxed it for up to 12 steps, towards 0.12 eV/Å. Atoms tagged 0 stayed where the potentials put them, and those tagged 2 moved as one body. The undoped stacks' and crystalline oxides' values were calculated beforehand in the DFT code, with the same PAW files. A threshold shift is the vacuum step of a blank, which is the same stack with a layer of HfO₂, less this stack's.", "check_against_measurements": "This method missed its check: for six elements, differences between mean shifts were 0.32 V off, where 0.25 was allowed and predicting no change gives 0.44. That supports a large change's direction, and not its size. The other quantities are unchecked. Measured with Al alone, in other stacks: +40 mV for each 10¹⁴/cm² (Suarez-Segovia et al., IEEE Electron Device Letters), and +0.12 V for 0.56 nm of its oxide (Zheng et al., IEEE Transactions on Electron Devices, 2022). No measured shift was compared for Li.", "limits": "There is no silicon channel, gate metal or fixed charge, and the layer was put at the interface by hand. The potentials have no explicit long-range electrostatics. PET-MAD's energies favour large dipoles more than r²SCAN's do, so it probably exaggerates differences between layers. The slab's free faces can set its gap. The melt's height is fixed by an assumed volume for each oxide, which the added thickness mostly repeats.", "note": "This is one small glass. Its step scatters from glass to glass by 0.6 to 1.2 V, depending on the layer, so only the mean of many is a prediction. A state's shares are as the DFT code divides it among the atoms, and another division would give other shares.", "zero_of_the_shifts": "The blank only adds HfO₂ to HfO₂, which should shift nothing, yet its vacuum step lies 0.26 ± 0.05 V from that of the stack with no layer, for an unknown cause. So the zero of these shifts is unsure by about that much, and those from the blank were mostly more negative than the measured ones.", "threshold_shift_of_all_cells_V": {"mean": -0.633, "standard_error": 0.081, "cells": 126, "mean_from_the_stack_with_no_layer": -0.372}, "r2SCAN": {"vacuum_step_hafnia_less_silica_eV": -1.79, "slab_gap_eV": 3.728, "highest_filled_state_shares": {"O": 0.92, "Si": 0.04, "Hf": 0.0, "Li": 0.04, "Al": 0.0}, "lowest_empty_state_shares": {"O": 0.41, "Si": 0.0, "Hf": 0.58, "Li": 0.0, "Al": 0.0}, "threshold_shift_V": 0.328, "largest_force_left_eV_per_angstrom": 0.112, "dopants": {"Al": {"effective_coordination_number": 3.96, "oxygen_bond_angstrom": 1.756, "share_of_its_oxygens_on_Si": 0.5, "share_of_its_oxygens_on_Hf": 0.5}, "Li": {"effective_coordination_number": 2.78, "oxygen_bond_angstrom": 1.916, "share_of_its_oxygens_on_Si": 0.78, "share_of_its_oxygens_on_Hf": 0.56}}, "Si_O_Si_bridges": 40, "oxygens_on_one_Si": 16, "O_O_bonds": 0}, "structure_from_the_learned_potentials": {"cell_angstrom": [10.5, 10.5, 28.0], "elements": "O Si O O O O O O O O O O O Si Si Si O O Si Si O O O O Si Si O Si Si O Si O Si O O O O Si O Si Si O O O Si O O O O O Si O O O O O O O Si O Si O Si O O Si Si Si Si O O O Hf O O Hf Hf O O O O O O O O O O O O Hf O O O Hf O Hf O O O O O O Hf O Hf O O Hf Hf Hf O O Hf O O O Hf Hf O O O O Hf O Hf Hf O Hf O Hf O Hf O O Hf Hf O O O Hf O O O Hf Li Li Al Li Li O O O O O Al Li O Li", "tags": "01100111000100001100110111110001100100111000001010010110000111100011001111121122222111212221111211212221112211212222112211212122112221122211121211111111111111", "positions_angstrom": [[9.02, 7.674, 6.208], [9.926, 7.495, 11.502], [3.16, 7.25, 10.92], [6.569, 7.898, 8.818], [5.704, 0.952, 7.86], [0.375, 2.035, 10.975], [5.129, 8.789, 11.261], [2.744, 1.436, 10.158], [7.184, 9.766, 6.271], [5.627, 4.313, 5.642], [6.888, 3.154, 7.527], [1.45, 3.595, 8.811], [9.786, 10.264, 6.168], [10.114, 6.482, 6.546], [3.222, 9.884, 6.489], [6.782, 3.162, 5.899], [9.644, 6.281, 12.548], [9.967, 4.006, 14.089], [4.653, 4.762, 6.908], [9.652, 3.538, 6.183], [5.563, 6.17, 10.489], [10.319, 8.86, 12.305], [3.261, 10.345, 8.041], [5.566, 2.896, 9.853], [4.676, 7.212, 11.481], [2.011, 7.794, 9.915], [1.88, 9.428, 9.897], [9.545, 5.58, 14.01], [9.175, 4.836, 8.805], [6.327, 1.685, 5.408], [5.993, 0.391, 6.336], [7.324, 9.938, 10.56], [9.891, 9.59, 13.687], [0.166, 2.249, 6.042], [3.303, 5.57, 6.484], [2.009, 3.691, 11.34], [5.41, 5.811, 7.874], [2.508, 6.942, 6.901], [5.345, 3.652, 12.841], [5.981, 2.146, 13.01], [7.809, 8.729, 9.546], [2.224, 7.022, 8.493], [3.272, 8.268, 6.408], [9.987, 6.098, 8.139], [8.67, 9.215, 6.699], [1.891, 0.118, 5.867], [8.607, 7.735, 10.575], [4.352, 3.371, 7.745], [5.691, 1.033, 11.84], [10.084, 5.055, 5.736], [0.534, 0.724, 6.571], [9.816, 4.377, 10.239], [1.067, 7.062, 6.189], [9.495, 0.636, 13.388], [7.559, 2.4, 13.263], [8.748, 9.251, 8.32], [8.274, 3.358, 5.327], [9.363, 3.619, 7.766], [5.638, 2.512, 8.333], [2.504, 1.378, 12.819], [6.136, 9.969, 11.721], [4.926, 6.611, 12.915], [0.736, 3.571, 10.19], [4.597, 10.316, 5.768], [0.81, 0.624, 8.2], [6.348, 6.304, 9.074], [1.973, 2.045, 11.503], [1.161, 0.344, 15.759], [2.168, 0.381, 9.09], [7.698, 5.417, 9.069], [8.685, 8.756, 14.333], [0.655, 7.166, 10.543], [7.905, 6.829, 16.285], [8.422, 8.71, 16.782], [7.162, 8.797, 19.083], [1.982, 0.768, 22.24], [1.933, 8.759, 18.187], [6.447, 6.286, 17.561], [3.731, 7.166, 22.672], [3.731, 9.973, 22.613], [7.23, 9.975, 22.62], [7.233, 1.917, 22.671], [3.732, 4.724, 22.618], [7.671, 0.761, 18.331], [7.154, 3.564, 18.868], [1.342, 6.782, 18.018], [8.972, 4.771, 20.664], [10.415, 6.476, 15.086], [8.981, 7.492, 20.857], [8.981, 0.77, 22.243], [5.48, 10.019, 20.659], [5.164, 1.396, 17.905], [5.568, 9.389, 16.714], [5.561, 10.125, 18.574], [1.349, 4.564, 16.765], [1.982, 6.018, 22.245], [8.643, 3.153, 16.654], [0.932, 10.281, 17.258], [8.971, 10.019, 20.658], [0.072, 8.76, 19.076], [7.23, 4.726, 22.626], [5.481, 4.77, 20.663], [5.483, 0.769, 22.244], [5.623, 3.822, 16.512], [5.379, 4.726, 18.441], [3.844, 8.946, 18.922], [3.732, 1.914, 22.67], [0.233, 3.355, 21.145], [9.046, 2.243, 14.643], [2.169, 4.893, 18.545], [1.979, 4.766, 20.662], [7.598, 0.987, 15.605], [3.734, 8.604, 21.142], [1.983, 2.24, 20.853], [5.482, 7.491, 20.859], [1.979, 10.015, 20.657], [4.647, 7.416, 16.679], [9.09, 4.116, 18.362], [0.23, 9.974, 22.61], [0.233, 7.166, 22.67], [2.864, 8.308, 16.454], [9.342, 5.849, 17.469], [0.232, 8.603, 21.14], [6.487, 9.614, 13.259], [7.232, 3.36, 21.147], [8.848, 9.655, 18.505], [7.233, 7.168, 22.673], [3.733, 3.355, 21.144], [0.357, 3.653, 19.031], [6.804, 2.134, 17.102], [0.234, 1.915, 22.669], [8.98, 6.02, 22.248], [5.484, 2.242, 20.858], [3.909, 6.09, 18.187], [7.001, 9.567, 15.14], [5.483, 6.019, 22.248], [8.982, 2.243, 20.856], [0.231, 4.724, 22.616], [0.684, 9.639, 14.702], [4.68, 4.351, 14.705], [3.716, 3.652, 18.966], [1.982, 7.489, 20.855], [0.346, 1.707, 15.493], [7.231, 8.609, 21.144], [2.472, 8.87, 14.739], [6.608, 6.87, 13.574], [0.476, 6.061, 16.66], [1.248, 3.495, 15.253], [3.209, 3.344, 9.275], [5.152, 1.644, 14.35], [8.006, 5.723, 14.564], [3.064, 3.322, 14.76], [4.092, 6.028, 15.428], [6.314, 7.594, 15.293], [3.377, 1.642, 14.32], [5.535, 4.235, 11.058], [2.731, 0.468, 15.41], [9.218, 1.276, 11.591]]}, "structure_after_r2SCAN": {"cell_angstrom": [10.5, 10.5, 28.0], "elements": "O Si O O O O O O O O O O O Si Si Si O O Si Si O O O O Si Si O Si Si O Si O Si O O O O Si O Si Si O O O Si O O O O O Si O O O O O O O Si O Si O Si O O Si Si Si Si O O O Hf O O Hf Hf O O O O O O O O O O O O Hf O O O Hf O Hf O O O O O O Hf O Hf O O Hf Hf Hf O O Hf O O O Hf Hf O O O O Hf O Hf Hf O Hf O Hf O Hf O O Hf Hf O O O Hf O O O Hf Li Li Al Li Li O O O O O Al Li O Li", "tags": "01100111000100001100110111110001100100111000001010010110000111100011001111121122222111212221111211212221112211212222112211212122112221122211121211111111111111", "positions_angstrom": [[9.02, 7.674, 6.208], [9.896, 7.572, 11.469], [3.098, 7.183, 10.932], [6.569, 7.898, 8.818], [5.704, 0.952, 7.86], [0.385, 2.06, 10.936], [5.094, 8.671, 11.301], [2.75, 1.436, 10.152], [7.184, 9.766, 6.271], [5.627, 4.313, 5.642], [6.888, 3.154, 7.527], [1.455, 3.641, 8.785], [9.786, 10.264, 6.168], [10.114, 6.482, 6.546], [3.222, 9.884, 6.489], [6.782, 3.162, 5.899], [9.571, 6.354, 12.48], [9.83, 4.11, 13.966], [4.653, 4.762, 6.908], [9.652, 3.538, 6.183], [5.55, 6.138, 10.48], [10.337, 8.918, 12.266], [3.261, 10.345, 8.041], [5.587, 2.875, 9.853], [4.609, 7.108, 11.462], [1.985, 7.79, 9.906], [1.902, 9.424, 9.904], [9.343, 5.652, 13.91], [9.175, 4.836, 8.805], [6.327, 1.685, 5.408], [5.993, 0.391, 6.336], [7.196, 9.97, 10.477], [9.867, 9.705, 13.604], [0.166, 2.249, 6.042], [3.303, 5.57, 6.484], [2.017, 3.716, 11.308], [5.41, 5.811, 7.874], [2.508, 6.942, 6.901], [5.233, 3.605, 12.735], [5.884, 2.122, 12.93], [7.774, 8.765, 9.524], [2.224, 7.022, 8.493], [3.272, 8.268, 6.408], [9.987, 6.098, 8.139], [8.67, 9.215, 6.699], [1.891, 0.118, 5.867], [8.555, 7.812, 10.586], [4.352, 3.371, 7.745], [5.51, 0.979, 11.797], [10.084, 5.055, 5.736], [0.534, 0.724, 6.571], [9.818, 4.389, 10.238], [1.067, 7.062, 6.189], [9.482, 0.741, 13.261], [7.475, 2.395, 13.086], [8.748, 9.251, 8.32], [8.274, 3.358, 5.327], [9.363, 3.619, 7.766], [5.638, 2.512, 8.333], [2.497, 1.434, 12.816], [6.039, 9.951, 11.658], [4.844, 6.395, 12.879], [0.745, 3.596, 10.164], [4.597, 10.316, 5.768], [0.81, 0.624, 8.2], [6.348, 6.304, 9.074], [1.974, 2.072, 11.482], [1.073, 0.525, 15.691], [2.168, 0.381, 9.09], [7.698, 5.417, 9.069], [8.643, 8.9, 14.246], [0.603, 7.201, 10.499], [7.764, 6.884, 16.149], [8.262, 8.766, 16.66], [7.014, 8.935, 18.921], [1.828, 0.878, 22.064], [1.786, 8.909, 18.064], [6.302, 6.41, 17.455], [3.577, 7.276, 22.495], [3.577, 10.083, 22.436], [7.076, 10.085, 22.444], [7.079, 2.027, 22.494], [3.578, 4.834, 22.441], [7.473, 0.884, 18.13], [6.986, 3.656, 18.688], [1.201, 6.914, 17.876], [8.818, 4.88, 20.488], [10.072, 6.574, 15.066], [8.827, 7.602, 20.68], [8.827, 0.88, 22.066], [5.326, 10.128, 20.482], [5.003, 1.563, 17.698], [5.445, 9.528, 16.581], [5.443, 10.31, 18.409], [1.166, 4.694, 16.611], [1.828, 6.128, 22.068], [8.49, 3.27, 16.469], [0.788, 10.462, 17.178], [8.817, 10.129, 20.482], [-0.101, 8.866, 18.908], [7.076, 4.836, 22.449], [5.327, 4.88, 20.487], [5.329, 0.879, 22.068], [5.518, 4.016, 16.273], [5.236, 4.822, 18.245], [3.723, 9.056, 18.764], [3.578, 2.024, 22.494], [0.078, 3.465, 20.968], [8.959, 2.327, 14.507], [2.029, 5.008, 18.375], [1.825, 4.876, 20.486], [7.556, 1.067, 15.467], [3.58, 8.714, 20.965], [1.828, 2.35, 20.676], [5.328, 7.601, 20.682], [1.825, 10.125, 20.481], [4.502, 7.571, 16.618], [8.936, 4.17, 18.206], [0.076, 10.084, 22.434], [0.079, 7.276, 22.494], [2.732, 8.502, 16.349], [9.159, 5.942, 17.427], [0.078, 8.713, 20.964], [6.461, 9.603, 13.166], [7.078, 3.47, 20.971], [8.693, 9.793, 18.339], [7.079, 7.278, 22.496], [3.578, 3.465, 20.968], [0.21, 3.744, 18.873], [6.616, 2.273, 16.839], [0.08, 2.025, 22.493], [8.826, 6.13, 22.071], [5.33, 2.352, 20.682], [3.765, 6.205, 18.082], [6.937, 9.66, 15.059], [5.329, 6.129, 22.072], [8.828, 2.353, 20.68], [0.077, 4.834, 22.439], [0.644, 9.798, 14.639], [4.592, 4.694, 14.431], [3.563, 3.762, 18.789], [1.828, 7.599, 20.678], [0.253, 1.871, 15.378], [7.077, 8.719, 20.968], [2.481, 9.2, 14.67], [6.538, 7.061, 13.458], [0.267, 6.175, 16.586], [1.179, 3.656, 15.073], [3.21, 3.369, 9.275], [5.134, 1.605, 14.321], [7.777, 5.778, 14.38], [3.062, 3.526, 14.597], [3.903, 6.248, 15.346], [6.19, 7.694, 15.18], [3.365, 1.816, 14.304], [5.627, 4.208, 11.026], [2.651, 0.681, 15.403], [9.156, 1.418, 11.514]]}, "run_times": ["melt and quench of 2 cells with the learned potential PET-MAD, 64 runs (158 atoms): 1,994 to 8,509 s each on 4 vCPUs (AMD EPYC, Intel Xeon).", "r²SCAN relaxation, 126 runs (158 atoms): 89 to 1,089 s each on 16 vCPUs (AMD EPYC, Intel Xeon).", "HSE06 single point, 4 runs (158 atoms): 384 to 628 s each on 16 vCPUs (AMD EPYC, Intel Xeon)."]}